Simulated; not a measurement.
{"title": "Selective deposition: binding and first reactions of ZrCl₄ [zirconium tetrachloride] on amorphous SiO₂ with 4.1 OH per nm²", "notation": "A star marks what is bound to the surface.", "series": [{"series": "Selective deposition: ZrCl₄ [zirconium tetrachloride] on each surface", "what_changes": "the surface"}, {"series": "Selective deposition: each precursor on amorphous SiO₂ with 4.1 OH per nm²", "what_changes": "the precursor"}], "method": {"slab": "The slab was cut from a glass that the learned potential PET-MAD-S 1.6 quenched from the melt, and that r²SCAN+rVV10 relaxed to zero stress. Its lower part is held, and the cut bonds there are capped with H or OH. That potential chose which silanols to condense, and annealed the top, and r²SCAN+rVV10 then chose among several forms. For this record DFT relaxed all but the 34 held atoms of the slab's 101 (Si₂₉H₁₂O₆₀), in a periodic cell of 12.05 by 12.04 Å at 91° (1.45 nm²) that is 30 Å high.", "dft": "Plane-wave PAW DFT, with a cutoff of 540 eV (around which the plane waves fade out), the Γ point alone, Gaussian smearing of 0.01 eV and a dipole correction. Each gas is one molecule in a box, at the same cutoff. Structures were converged on r²SCAN+rVV10's own forces, to 0.03 eV/Å unless a doubt says otherwise, by our optimiser, in which a learned potential only chooses the next point. Each energy is then a single point with a search for lower electronic states, magnetic ones included. The values in HSE06-D3(BJ), optB88-vdW, rev-vdW-DF2 and ωB97M-V are such single points on r²SCAN+rVV10's structures, and not those methods' own minima or saddles.", "search_for_poses": "Poses of the whole molecule were proposed by the learned potential PET-MAD-S 1.6.0 and another learned potential, from 208 starts and by brief heating. DFT relaxed 6 of the lowest. The bound state is the lowest that stayed whole, of those and of the reactions' own starts, and a lower one may exist.", "search_for_reactions": "The sorts of reaction were chosen by rule, from the molecule's groups and the face's sites. Each was searched with the potential PET-MAD (PET-MAD-S 1.6, learned from r²SCAN without spin), with D3(BJ) added, from many docked starts at a few sites of each kind and from the lowest poses, by climbing from half-made bonds and by driving them. A second search with a learned potential proposed further paths. DFT followed the likeliest paths of the likeliest sorts, going by their tops and by how firmly their products are held. A product is its own path's, and a lower one may lie at another site. A saddle has a negative curvature in DFT, and was followed down on both sides. No barrier was searched for between the gas, the bound state and a path's own start. A lower path, or another reaction altogether, may exist.", "warnings": "The optimiser's points go through the program's interface for dynamics, which can warn of a trajectory's energy whenever the search jumps to an unrelated structure. A real change of electronic state at a given structure shows against its single point, and is then listed as a doubt.", "states": "All of these are r²SCAN+rVV10's, unless a key names another method. An atom's number is its place in the cell, and a bonded neighbour is any atom within about 1.3 times the sum of the covalent radii, which at a saddle can be a mere contact. Energies count from the surface before the step, with any arriving gas far away. An imaginary wavenumber is from DFT's curvature along a direction that the optimiser's model gave, so its size is a lower limit. A slab's gap and edges are those of the whole thin slab at its k-points, surface states and underside included, so they aren't the material's own. Where a molecule has no bound empty level, its LUMO is a state of its box. The dipole is the whole cell's, and is positive where its positive end is on top. Lists of vibrations hold the other atoms still, and so can give a smaller imaginary one. Positions are those of the molecule and the atoms that hold it, with the vacuum along +z."}, "known_errors": ["This method's transition states missed our check against measurements: r²SCAN+rVV10 put 18 of 19, mostly of small molecules on silicon and metals, lower against the gas than experiments do, and was off by 0.38 eV on average (76% of their mean size, or 3.7 decades in a rate at 250 °C), and rev-vdW-DF2 by 0.30 eV (59%). A second check judged r²SCAN+rVV10's mean errors by pass marks that we fixed beforehand. Its measurements are mostly of small molecules, and its desorptions mostly of weakly bound ones, near 200 K. The 55 free-energy barriers to desorption from metals were 22% off, mostly too high, which passes, but is no better than guessing one value for all (rev-vdW-DF2 was 30% off, mostly too low, and misses). Without Au and Ag r²SCAN+rVV10's error is 32%, which would miss. The 31 on bare oxides and graphite were 18% off, which passes (rev-vdW-DF2 was 29% off, and misses). The 20 prefactors of desorption were 1.5 decades off, mostly too high, which only just passes, but is no better than guessing one value for all. The 16 free-energy barriers to a first reaction on metals were 26% off, mostly too low, which misses (rev-vdW-DF2 was 26% off, mostly too low, and misses). The 14 free-energy barriers to a layer's decomposition on metals were 51% off, mostly too high, which misses, and is no better than guessing one value for all (rev-vdW-DF2 was 50% off, and misses). The worst was four times too high, in a perfect layer that left its fragments no free site, and 3 more layers gave no value. The 10 chances that a precursor reacts at a collision were 4.2 decades off, too high in 8, which misses, and is no better than guessing one value for all (rev-vdW-DF2 was 4.0 decades off, too high in 8, and misses). About half of those references are our estimates from the dose that saturates a face, whereas the calculation is for its best site. The 12 chances that H₂ or CH₄ reacts at a collision with a metal were 1.6 decades off, too high in 12, which passes (rev-vdW-DF2 was 1.0 decades off, too high in 10, and passes). The 43 full layers' densities were 27% off, which misses. On metals the outcome was right for 42 of 43 molecules that react on heating, and 18 of 27 that leave whole, which misses. Another 5 of its slowest cases hadn't ended. No rate was checked for a precursor of Mo, Ru or Hf, on a native oxide, or for any precursor on a layer.", "In r²SCAN+rVV10, 39 bound states moved by 0.02 eV on average (1% of the binding), and by 0.2 eV at most. The tops of 34 fastest reactions moved by 0.11 eV (11% of the barrier): four were lower by 0.1 to 0.5 eV, and three were higher, the worst by 0.8 and 1.2 eV. Once a slower reaction's top fell by 0.5 eV, which made it the fastest. Both searches share their potentials and their rules for sites, so they can miss the same path.", "Outside the rates, energies are electronic ones, extrapolated to no smearing, with no zero-point, thermal or entropy terms and no spin–orbit coupling. They hold for this slab and coverage, and the slab's size wasn't varied for this case.", "The face is one ideal slab, without steps, defects or impurities other than any that its description names, and it carries one such molecule in each cell.", "These are calculated steps on ideal slabs, and no forecast of whether or where a film grows, even where the methods agree. A rule that we built on such steps called 22 of 50 published cases of selective deposition rightly (44%), where always saying “no selectivity” gets 25.", "The SiO₂ slab isn't in its lowest form. The values here count from the slab as it was prepared, unless they say otherwise."], "doubts": ["This is one patch of 1.5 nm² of one glass, whose sites differ from each other and from other patches'. It has strained small rings, and hollows about 5 Å deep."], "binding": {"value": {"quantity": "adsorption energy, which is negative where it binds. With its sign turned it's the barrier to desorption, if none lies in the way of adsorption", "eV": {"r²SCAN+rVV10": -1.31, "HSE06-D3(BJ)": -1.36, "optB88-vdW": -1.28, "rev-vdW-DF2": -1.04, "ωB97M-V": -1.42}, "agreement": "The slab's 5 methods with dispersion agree on the sign, and span 0.38 eV, or 29% of r²SCAN+rVV10's value."}, "relaxed_poses_above_the_lowest_in_r²SCAN+rVV10_eV": "0.00, 0.02, 0.12, 0.27, 0.29, 0.31. These are the relaxations' own energies, before any search for a lower magnetic state.", "held_by": "2 bonds between its Zr and the face's O and 2 hydrogen bonds between its Cl and the face's H", "shortest_distances_Å": {"its Zr to the face's O": 2.36, "its Cl to the face's H": 2.35}, "its_most_stretched_bond": "Zr–Cl, by 6%", "states": {"the surface alone": {"bonded_neighbours_Å": {"O90": "H91 0.96, Si69 1.63", "O94": "H95 0.97, Si72 1.60"}, "bader_charges_e": {"O90": -1.44, "O94": -1.48}, "gap_eV": {"r²SCAN+rVV10": 6.22, "HSE06-D3(BJ)": 7.34}, "band_edges_from_the_vacuum_eV": {"r²SCAN+rVV10": {"highest_filled": -8.15, "lowest_empty": -1.93}, "HSE06-D3(BJ)": {"highest_filled": -9.09, "lowest_empty": -1.75}}, "dipole_e_Å": -0.49}, "the free molecule": {"bonded_neighbours_Å": {"Zr102": "Cl103 2.32, Cl104 2.32, Cl106 2.32, Cl105 2.32"}, "bader_charges_e": {"Zr102": 2.35}, "homo_lumo_gap_eV": {"r²SCAN+rVV10": 5.3, "HSE06-D3(BJ)": 6.2}}, "the bound molecule": {"bonded_neighbours_Å": {"O90": "H91 0.98, Si69 1.67, Zr102 2.36", "O94": "H95 0.97, Si72 1.67, Zr102 2.38", "Zr102": "Cl105 2.33, Cl103 2.34, Cl106 2.43, Cl104 2.46, O90 2.36, O94 2.38"}, "bader_charges_e": {"O90": -1.47, "O94": -1.47, "Zr102": 2.47, "sum over the atoms from the gas": -0.04}, "gap_eV": {"r²SCAN+rVV10": 4.69, "HSE06-D3(BJ)": 5.62}, "dipole_e_Å": -1.11}}, "vibrations": {"method": "r²SCAN+rVV10, harmonic, with imaginary wavenumbers written as negative", "moving_atoms": "H2Cl4O2Zr", "zero_point_energy_less_the_reactants_eV": 0.04, "wavenumbers_per_cm": [3601, 3571, 1098, 1043, 709, 671, 594, 532, 401, 392, 372, 336, 330, 296, 262, 234, 150, 140, 138, 122, 103, 88, 78, 66, 59, 41, 32]}, "positions_Å": "Si69 5.81 11.49 14.41; Si72 8.31 6.39 14.70; O90 7.02 10.52 15.01; H91 7.90 10.95 14.95; O94 8.01 8.01 14.93; H95 7.38 8.38 14.28; Zr102 7.28 9.13 16.90; Cl103 8.02 7.41 18.30; Cl104 5.27 7.95 16.11; Cl105 6.18 10.68 18.25; Cl106 9.45 10.21 16.78"}, "reactions": [{"sort": "exchange of its Cl with the face's O–H", "equation": "O–H* + ZrCl₄ → O–ZrCl₃* + HCl", "reacting_bonds": {"where_the_path's_search_began": "at an OH bonded to one Si, with that group's own hydrogen", "bonds_to_form": ["H95–Cl106", "Zr102–O94"], "bonds_to_break": ["O94–H95"], "bonds_free_to_break_or_stay": ["Zr102–Cl106"]}, "outcome": "One saddle was found on the path.", "values": [{"quantity": "barrier, from the bound molecule to the highest saddle", "eV": {"r²SCAN+rVV10": 0.61, "HSE06-D3(BJ)": 0.64, "optB88-vdW": 0.6, "rev-vdW-DF2": 0.58, "ωB97M-V": 0.73}, "agreement": "The slab's 5 methods with dispersion span 0.15 eV, or 25% of r²SCAN+rVV10's value."}, {"quantity": "energy of the highest saddle, from the reactants apart", "eV": {"r²SCAN+rVV10": -0.69, "HSE06-D3(BJ)": -0.72, "optB88-vdW": -0.68, "rev-vdW-DF2": -0.46, "ωB97M-V": -0.69}, "agreement": "The slab's 5 methods with dispersion agree on the sign, and span 0.26 eV, or 38% of r²SCAN+rVV10's value."}, {"quantity": "reaction energy with all the products on the surface, from the reactants apart", "eV": {"r²SCAN+rVV10": -1.01, "HSE06-D3(BJ)": -1.07, "optB88-vdW": -1.06, "rev-vdW-DF2": -0.81, "ωB97M-V": -1.14}, "agreement": "The slab's 5 methods with dispersion agree on the sign, and span 0.33 eV, or 33% of r²SCAN+rVV10's value."}, {"quantity": "reaction energy with the by-product in the gas, from the reactants apart", "eV": {"r²SCAN+rVV10": -0.52, "HSE06-D3(BJ)": -0.65, "optB88-vdW": -0.58, "rev-vdW-DF2": -0.41, "ωB97M-V": -0.66}, "agreement": "The slab's 5 methods with dispersion agree on the sign, and span 0.25 eV, or 48% of r²SCAN+rVV10's value."}, {"quantity": "desorption energy of the by-product, which includes the surface's relaxation afterwards, with no barrier searched for", "eV": {"r²SCAN+rVV10": 0.5, "HSE06-D3(BJ)": 0.43, "optB88-vdW": 0.49, "rev-vdW-DF2": 0.4, "ωB97M-V": 0.48}, "agreement": "The slab's 5 methods with dispersion agree on the sign, and span 0.10 eV, or 20% of r²SCAN+rVV10's value."}], "states": [{"state": "the path's start", "is": "a minimum", "energy_eV": -1.28, "lengths_Å": {"H95–Cl106": 2.75, "Zr102–O94": 2.38, "O94–H95": 0.98, "Zr102–Cl106": 2.42}, "bonded_neighbours_Å": {"O94": "H95 0.98, Si72 1.66, Zr102 2.38", "H95": "O94 0.98", "Zr102": "O90 2.33, O94 2.38, Cl103 2.33, Cl105 2.38, Cl106 2.42, Cl104 2.44", "Cl106": "Zr102 2.42"}, "bader_charges_e": {"O94": -1.47, "H95": 0.64, "Zr102": 2.47, "Cl106": -0.64, "sum over the atoms from the gas": -0.04}, "gap_eV": {"r²SCAN+rVV10": 4.59, "HSE06-D3(BJ)": 5.52}, "dipole_e_Å": -1.08, "other_bonds_since_the_reactants": "O90–Zr102 formed"}, {"state": "the saddle", "is": "a saddle", "energy_eV": -0.69, "lengths_Å": {"H95–Cl106": 1.43, "Zr102–O94": 2.12, "O94–H95": 1.39, "Zr102–Cl106": 2.81}, "angles_deg": {"O94–H95–Cl106": 152, "Zr102–Cl106–H95": 58, "H95–O94–Zr102": 83, "Cl106–Zr102–O94": 66}, "imaginary_wavenumber_per_cm": 364, "bonded_neighbours_Å": {"O94": "Si72 1.63, Zr102 2.12", "H95": "Cl106 1.43", "Zr102": "O94 2.12, O90 2.29, Cl103 2.35, Cl104 2.35, Cl105 2.38, Cl106 2.81", "Cl106": "H95 1.43, Zr102 2.81"}, "bader_charges_e": {"O94": -1.49, "H95": 0.47, "Zr102": 2.5, "Cl106": -0.52}, "gap_eV": {"r²SCAN+rVV10": 4.76, "HSE06-D3(BJ)": 5.72}, "dipole_e_Å": -0.9, "other_bonds_since_the_reactants": "O90–Zr102 formed"}, {"state": "the path's end", "is": "a minimum", "energy_eV": -1.01, "lengths_Å": {"H95–Cl106": 1.31, "Zr102–O94": 2.01, "O94–H95": 2.83, "Zr102–Cl106": 2.98}, "bonded_neighbours_Å": {"O94": "Si72 1.61, Zr102 2.01", "H95": "Cl106 1.31", "Zr102": "O94 2.01, O90 2.27, Cl104 2.36, Cl103 2.38, Cl105 2.40, Cl106 2.98", "Cl106": "H95 1.31, Zr102 2.98"}, "bader_charges_e": {"O94": -1.51, "H95": 0.37, "Zr102": 2.52, "Cl106": -0.36}, "gap_eV": {"r²SCAN+rVV10": 4.78, "HSE06-D3(BJ)": 5.74}, "dipole_e_Å": -0.96, "other_bonds_since_the_reactants": "O90–Zr102 formed"}, {"state": "the surface after the step", "is": "a minimum", "lengths_Å": {"Zr102–O94": 1.98}, "bonded_neighbours_Å": {"O94": "Si72 1.62, Zr102 1.98", "Zr102": "O94 1.98, O90 2.27, Cl104 2.35, Cl103 2.37, Cl105 2.39"}, "bader_charges_e": {"O94": -1.49, "Zr102": 2.51}, "gap_eV": {"r²SCAN+rVV10": 4.88, "HSE06-D3(BJ)": 5.83}, "band_edges_from_the_vacuum_eV": {"r²SCAN+rVV10": {"highest_filled": -8.36, "lowest_empty": -3.49}, "HSE06-D3(BJ)": {"highest_filled": -8.99, "lowest_empty": -3.16}}, "dipole_e_Å": -0.89, "other_bonds_since_the_reactants": "O90–Zr102 formed"}, {"state": "the leaving gas", "is": "a molecule of HCl", "lengths_Å": {"H95–Cl106": 1.28}, "bonded_neighbours_Å": {"H95": "Cl106 1.28", "Cl106": "H95 1.28"}, "bader_charges_e": {"H95": 0.29, "Cl106": -0.29}, "homo_lumo_gap_eV": {"r²SCAN+rVV10": 7.77, "HSE06-D3(BJ)": 8.29}}], "vibrations_at_its_top": {"method": "r²SCAN+rVV10, harmonic, with imaginary wavenumbers written as negative", "moving_atoms": "H2Cl4O2Zr", "zero_point_energy_less_the_reactants_eV": -0.09, "wavenumbers_per_cm": [3565, 1463, 1144, 929, 795, 707, 681, 471, 421, 396, 376, 370, 362, 266, 249, 170, 140, 136, 121, 107, 104, 83, 79, 63, 49, 33, -315]}, "positions_Å": {"the saddle": "Si72 8.28 6.40 14.73; O90 7.07 10.42 14.83; O94 7.76 7.91 15.04; H95 6.38 7.79 15.15; Zr102 7.53 9.20 16.70; Cl103 6.24 10.80 17.82; Cl104 9.73 10.04 16.85; Cl105 7.74 7.42 18.25; Cl106 5.15 7.95 15.88", "the surface after the step": "Si72 8.32 6.45 14.75; O90 7.15 10.42 14.75; O94 8.07 8.01 15.06; Zr102 7.90 9.29 16.57; Cl103 6.26 10.65 17.60; Cl104 10.03 10.18 17.02; Cl105 7.71 7.51 18.14"}}], "rates": {"about": "Rates are by transition-state theory, from each named method's energies on r²SCAN+rVV10's structures, with a value for each temperature. The spread is the range of the methods' logarithms. rev-vdW-DF2 and optB88-vdW are close kin, so their agreement shows little. Gases are ideal, with their translation, rigid rotation, symmetry number and spin. Calculated vibrations are r²SCAN+rVV10's harmonic ones, of the whole molecule and of the surface's light atoms that it engages. A small imaginary one counts as real, and any under 50 cm⁻¹ is raised to that. Every site is taken to cover 0.2 nm², to match the calculated one, to ignore its neighbours and to trap each molecule that strikes it while it's empty. Desorption follows from that by detailed balance. “At once” marks a constant over kT/h, about 10¹³ s⁻¹, where this theory fails and no spread is given. A reaction's rate is how fast an unreacted site is converted for good, if that were its only reaction. A product can fall back until its by-product leaves, or until a further step uses it up, which is assumed to take a second. Only the time that a site spends unreacted is counted, so a rate can exceed that step's. The rate includes the wait for a molecule, so it can't exceed the collisions, and methods that all reach that limit may still differ on the barrier. Tunnelling, other conformers and a weakly bound molecule's free gliding are left out, so the spread isn't the whole error. These are single steps on an ideal face, and not rates of growth.", "celsius": [150, 250, 350, 450], "gas_pressure_Pa": 10, "log10_collisions_with_a_site_per_second": [4.2, 4.2, 4.1, 4.1], "the_whole_molecule": {"vibrations": "calculated", "entropy_of_adsorption_J_per_mol_K_at_250_C_and_1_bar": -181, "desorption": {"log10_prefactor_per_second_at_250_C": 17.4, "arrhenius_activation_energy_eV_at_250_C": {"r²SCAN+rVV10": 1.2, "rev-vdW-DF2": 0.93, "optB88-vdW": 1.17, "HSE06-D3(BJ)": 1.24, "ωB97M-V": 1.31}, "log10_rate_constant_per_second": {"r²SCAN+rVV10": [3.1, 5.9, 7.7, 9.0], "rev-vdW-DF2": [6.3, 8.4, 9.9, 10.9], "optB88-vdW": [3.4, 6.1, 7.9, 9.2], "HSE06-D3(BJ)": [2.5, 5.4, 7.3, 8.7], "ωB97M-V": [1.7, 4.8, 6.8, 8.2], "spread": [4.6, 3.6, 3.1, 2.7]}}, "log10_share_of_sites_taken_if_it_did_not_react": {"r²SCAN+rVV10": [0.0, -1.7, -3.6, -4.9], "rev-vdW-DF2": [-2.1, -4.3, -5.7, -6.8], "optB88-vdW": [-0.1, -1.9, -3.8, -5.1], "HSE06-D3(BJ)": [0.0, -1.3, -3.2, -4.6], "ωB97M-V": [0.0, -0.7, -2.6, -4.1], "spread": [2.1, 3.6, 3.1, 2.7]}}, "reactions": [{"equation": "O–H* + ZrCl₄ → O–ZrCl₃* + HCl", "vibrations": "calculated", "over_its_transition_state_from_the_bound_molecule": {"log10_prefactor_per_second_at_250_C": 12.5, "arrhenius_activation_energy_eV_at_250_C": {"r²SCAN+rVV10": 0.49, "rev-vdW-DF2": 0.46, "optB88-vdW": 0.48, "HSE06-D3(BJ)": 0.51, "ωB97M-V": 0.61}, "log10_rate_constant_per_second": {"r²SCAN+rVV10": [6.7, 7.9, 8.6, 9.2], "rev-vdW-DF2": [7.1, 8.1, 8.8, 9.4], "optB88-vdW": [6.9, 8.0, 8.7, 9.2], "HSE06-D3(BJ)": [6.5, 7.6, 8.4, 9.0], "ωB97M-V": [5.3, 6.7, 7.6, 8.3], "spread": [1.8, 1.4, 1.2, 1.1]}}, "log10_reverse_rate_constant_per_second": {"r²SCAN+rVV10": [9.4, 10.0, 10.4, 10.7], "rev-vdW-DF2": [9.0, 9.7, 10.2, 10.5], "optB88-vdW": [8.6, 9.4, 9.9, 10.3], "HSE06-D3(BJ)": [8.9, 9.6, 10.1, 10.5], "ωB97M-V": [7.8, 8.7, 9.4, 9.8], "spread": [1.6, 1.3, 1.0, 0.9]}, "desorption_of_its_by_product": {"log10_prefactor_per_second_at_250_C": 15.6, "arrhenius_activation_energy_eV_at_250_C": {"r²SCAN+rVV10": 0.42, "rev-vdW-DF2": 0.32, "optB88-vdW": 0.41, "HSE06-D3(BJ)": 0.35, "ωB97M-V": 0.4}, "log10_rate_constant_per_second": {"r²SCAN+rVV10": [10.6, 11.6, 12.2, 12.7], "rev-vdW-DF2": [11.8, 12.5, 13.0, "at once"], "optB88-vdW": [10.7, 11.7, 12.3, 12.7], "HSE06-D3(BJ)": [11.4, 12.2, 12.8, 13.1], "ωB97M-V": [10.8, 11.7, 12.3, 12.8], "spread": [1.2, 0.9, 0.8, null]}}, "log10_chance_that_a_colliding_molecule_reacts_before_it_leaves": {"r²SCAN+rVV10": [0.0, 0.0, -0.1, -0.2], "rev-vdW-DF2": [-0.1, -0.5, -1.1, -1.5], "optB88-vdW": [0.0, 0.0, -0.1, -0.3], "HSE06-D3(BJ)": [0.0, 0.0, 0.0, -0.2], "ωB97M-V": [0.0, 0.0, -0.1, -0.2], "spread": [0.1, 0.5, 1.1, 1.3]}, "log10_rate_per_site_per_second": {"r²SCAN+rVV10": [4.2, 4.2, 4.1, 3.9], "rev-vdW-DF2": [4.2, 3.7, 3.1, 2.6], "optB88-vdW": [4.2, 4.2, 4.1, 3.8], "HSE06-D3(BJ)": [4.2, 4.2, 4.1, 3.9], "ωB97M-V": [4.2, 4.2, 4.1, 3.9], "spread": [0.0, 0.5, 1.0, 1.3]}}]}, "run_times": ["placing of the adsorbate's starts, by geometry alone: 2 s on 4 vCPUs (AMD EPYC).", "relaxations with a learned potential, and not DFT, 2 runs (106 atoms): 1 to 28 s each on one shared H100.", "anneals by molecular dynamics, and relaxations with a learned potential, and not DFT, 2 runs (104 to 106 atoms): 45 to 59 s each on one shared H100.", "search for poses with the learned potential PET-MAD-S 1.6.0 and D3 (106 atoms): 1,169 s on 16 vCPUs (Intel Xeon).", "r²SCAN+rVV10 relaxation, with the learned potential PET-MAD choosing the steps, 11 runs (101 to 106 atoms): 36 to 189 s each on 16 vCPUs (AMD EPYC, Intel Xeon).", "r²SCAN+rVV10 single point, with a search for lower electronic states, 9 runs (101 to 106 atoms): 43 to 270 s each on 16 vCPUs (AMD EPYC, Intel Xeon).", "r²SCAN+rVV10 relaxation of a molecule in the DFT code, with the learned potential PET-MAD choosing the steps, 2 runs (2 to 5 atoms): 22 to 23 s each on 8 vCPUs (AMD EPYC).", "r²SCAN+rVV10 single point of a molecule in the DFT code, with a search for lower electronic states, 2 runs (2 to 5 atoms): 25 to 43 s each on 8 vCPUs (AMD EPYC, Intel Xeon).", "search for the step's paths with the learned potential PET-MAD and D3(BJ) (106 atoms): 3,683 s on 16 vCPUs (AMD EPYC).", "first guesses at the step's saddles with the learned potential PET-MAD and D3(BJ) (106 atoms): 358 s on 16 vCPUs (Intel Xeon).", "searches for saddles and their ends with a learned potential, and not DFT, 3 runs (106 atoms): 20 to 139 s each on one shared H100.", "turning groups about their bonds, with no energies: 3 s on 4 vCPUs (AMD EPYC).", "checks of the proposed structures with the learned potential PET-MAD and D3(BJ) (106 atoms): 290 s on 8 vCPUs (Intel Xeon).", "r²SCAN+rVV10 search for saddles and their ends in the DFT code, with the learned potential PET-MAD choosing the steps (106 atoms): 1,707 s on 32 vCPUs (Intel Xeon).", "rev-vdW-DF2 single point of a molecule in the DFT code, with a search for lower electronic states, 2 runs (2 to 5 atoms): 14 to 23 s each on 8 vCPUs (AMD EPYC).", "optB88-vdW single point of a molecule in the DFT code, with a search for lower electronic states, 2 runs (2 to 5 atoms): 14 to 54 s each on 8 vCPUs (AMD EPYC, Intel Xeon).", "HSE06-D3(BJ) single point of a molecule in the DFT code, with a search for lower electronic states, 2 runs (2 to 5 atoms): 26 to 45 s each on 8 vCPUs (AMD EPYC, Intel Xeon).", "ωB97M-V single point of a molecule in the DFT code, with a search for lower electronic states, 2 runs (2 to 5 atoms): 46 to 160 s each on 8 vCPUs (AMD EPYC, Intel Xeon).", "rev-vdW-DF2 single point, with a search for lower electronic states, 2 runs (101 to 106 atoms): 30 to 31 s each on 16 vCPUs (AMD EPYC).", "optB88-vdW single point, with a search for lower electronic states, 2 runs (101 to 106 atoms): 28 to 133 s each on 16 vCPUs (AMD EPYC, Intel Xeon).", "HSE06-D3(BJ) single point, with a search for lower electronic states (101 atoms): 16 s on one H200.", "ωB97M-V single point, with a search for lower electronic states (101 atoms): 32 s on one H200.", "rev-vdW-DF2 single points on 4 structures in the DFT code, with a search for lower electronic states (106 atoms): 245 s on 16 vCPUs (AMD EPYC).", "optB88-vdW single points on 4 structures in the DFT code, with a search for lower electronic states (106 atoms): 619 s on 16 vCPUs (Intel Xeon).", "HSE06-D3(BJ) single points on 4 structures in the DFT code, with a search for lower electronic states (106 atoms): 2,038 s on 16 vCPUs (Intel Xeon).", "ωB97M-V single points on 4 structures in the DFT code, with a search for lower electronic states (106 atoms): 2,279 s on 16 vCPUs (AMD EPYC).", "r²SCAN+rVV10 force constants by finite differences in the DFT code, 6 runs (101 to 106 atoms): 188 to 1,553 s each on 16 vCPUs (AMD EPYC, Intel Xeon).", "r²SCAN+rVV10 force constants by finite differences in the DFT code, 2 runs (2 to 5 atoms): 39 to 136 s each on 8 vCPUs (AMD EPYC).", "HSE06-D3(BJ) single point, with a search for lower electronic states (106 atoms): 180 s on 16 vCPUs (AMD EPYC).", "ωB97M-V single point, with a search for lower electronic states (106 atoms): 408 s on 16 vCPUs (AMD EPYC)."]}